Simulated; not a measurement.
{"formula": "Mg8Rh", "space_group": "I4/mmm", "property": "Bader charges", "method": {"name": "r²SCAN, with Bader's analysis of the density", "program": "our DFT code", "known_error": "In our tests on over 100 crystals, our DFT code's and VASP's mean charges of an element differed by 0.01 e in the median, and by about 0.3 e at most, in perchlorates, where our DFT code's match a calculation with all the electrons."}, "notes": ["A Bader charge is not an oxidation state: in a salt it's usually smaller, and in an alloy it also counts how the atoms share the space.", "Our own script averages the atoms' charges, and gives any maximum of the density on a bond between two like atoms of a non-metal or metalloid to those atoms.", "Electrons between the atoms, as in an electride, count as an atom's unless the density has a maximum there."], "caution": "Some of these results are doubtful; see the notes after them.", "values": {"mean_charges_e": {"Mg": null, "Rh": -5.56}, "mean_basin_volumes_Å3": {"Mg": 13.2, "Rh": 62.7}, "electrons_outside_the_atoms_per_formula_unit": null}, "structure": {"cell": {"a": 10.172, "c": 3.506}, "sites": [["Mg", "8h", 0.3508, 0.3508, 0], ["Mg", "8i", 0.3307, 0, 0], ["Rh", "2a", 0, 0, 0]], "relaxed_in": "r²SCAN", "starting_structure": "a calculated one from the Alexandria database"}, "ground_state": {"method": "r²SCAN", "program": "our DFT code", "energy_above_hull_meV_per_atom": 65, "magnetic_order": "none"}, "notes_on_the_results": {"notes": ["The density has maxima away from the nuclei, whose 1.39 electrons per formula unit belong to no atom.", "Some are so faint that a small change of the density could remove them. Mg has +0.87 e with them and about +0.69 without, so its charge is not settled.", "The basins leave out 7% of the cell, where the density is under 0.001 electrons per bohr³ or belongs to no atom."]}, "run_times": {"this_property": ["Our DFT code, r²SCAN single point with Bader charges (9 atoms, 648 k-points): 86 s on 4 vCPUs (AMD EPYC)."]}}